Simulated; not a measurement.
{"property": "formation energy and charge levels of a defect in a 2D semiconductor or insulator", "host": "monolayer MoS₂ (2H)", "formula": "MoS2", "defect": "Ba on a site of Mo", "symbol": "Ba_Mo", "series": ["Atoms on a site of Mo, in monolayer MoS₂, with what is put in changing", "Monolayers with Ba on the site of a cation, with the host changing"], "method": "Plane-wave PAW DFT in our DFT code, on a free-standing monolayer that repeats only in its plane, with no symmetry and no vibrations. r²SCAN+rVV10 made 76 rough relaxations in a cell of 48 sites at one k-point, from different sites, remade bonds, random moves and net spins, and from the lowest neutral shapes among 120 relaxations in the learned potential PET-MAD and in another. r²SCAN+rVV10 relaxed the lowest few at each charge in the main cell of 108 sites at Γ, and HSE06, which has no dispersion here, relaxed the lowest few of those, and each charge's shape at the next. r²SCAN+rVV10 also tried HSE06's lowest. rev-vdW-DF2 relaxed only r²SCAN+rVV10's lowest, or failing that HSE06's. Each of these three functionals has its own lattice, which is held. Forces were brought under 0.025 eV/Å. The charges from −2 to +2 were tried. The screened hybrid is a single point on HSE06's structure. It is r²SCAN with a share of exact exchange that follows the sheet's calculated screening, from 6% at short range to 100% at long range. Spin–orbit coupling is only in the values that name it, which are single points with any moment along the normal. Each listed charge's lowest state in the main cell was tested by our DFT code's search for lower electronic states. A charged cell is corrected to a lone defect by our own form of the dielectric-slab correction (after Komsa and others, Phys. Rev. X 4, 031044), with r²SCAN+rVV10's static polarisabilities and the far atoms' potentials.", "lab_check_and_known_error": "This kind missed its lab check for levels, sites and ionisation energies, and passed it for the type of doping. The levels were measured by tunnelling in Mo and W dichalcogenides on substrates, while these sheets are free, and are themselves uncertain by 0.1 to 0.35 eV. With spin–orbit shifts added, HSE06's one-electron levels missed 21 measured depths by 0.30 eV on average (14% of the gap, against a mark of 10%), mostly by being shallower, and ordered 87% of clearly different pairs rightly. Its charge transition levels missed 12 by 0.29 eV (15%), the screened hybrid's by 0.27 (14%), and both ordered only 55% rightly. HSE06 had the measured type of doping in 24 of 26 cases, and the site, shape or spin in 10 of 14, some of them measured on thicker crystals, and two hosts' ionisation energies missed by 3% on average. Before doubtful measurements were set aside those were 25 of 29, 10 of 15 and, for three hosts, 6%. No formation energy was checked against a measurement. In r²SCAN+rVV10, and mostly in Mo and W dichalcogenides, a cell about twice as large moved formation energies and levels by 0.02 eV on average (under 1% of the mean energy or gap), though a shallow carrier's can move by 0.2. In that functional VASP repeated 49 formation energies to 0.02 eV on average (0.7% of their mean size), and 99 levels to under 0.01 eV (0.3% of the gap). In 59 cases from across this kind, a search with three times the starts found an HSE06 state that was over 0.1 eV lower (4% of a typical gap) at 10 of 195 charges, by up to 0.85 eV, though at none in a Mo or W dichalcogenide.", "definitions": "A defect counts as named while its guests stay near their sites and no other atom leaves its own by most of a bond. Other defects of the same atoms, such as swaps, weren't searched in full. Charge transition levels are thermodynamic, between the lowest shapes and spins found at each charge, and include the weakly screened energy of charging a sheet in vacuum. Of the band gaps, only the screened hybrid's and G₀W₀'s have that energy too, so a level just beyond another method's edge (a negative depth) can be inside a free sheet's gap. The screened hybrid's depths can be a few tenths of an eV too large, as its gap is mostly wider than G₀W₀'s and lacks spin–orbit coupling. A substrate or a dielectric would narrow the gap, and make donors and acceptors shallower. A carrier spreads over the cell if its mean weight on the outer half of the atoms is over 60% of that on all. A charge that is only such a carrier isn't counted, and a method that doesn't hold a charge has no value for its levels. A defect that is positive at mid-gap acts as a donor, and one that is negative as an acceptor, while a neutral one may still be a deep trap. There two charges are given where a level lies within 0.1 eV, and a neutral defect's spread carrier counts as given up. The screening length is 2π times the in-plane polarisability. One-electron levels are Kohn–Sham eigenvalues above that method's valence band, aligned by the far atoms with no charge correction. They're among the ten bands on either side of the last filled one, less those that spread over the cell. Without spin or spin–orbit coupling each holds two electrons. HSE06's solid reservoirs have r²SCAN+rVV10's cells, which are scaled to its own minimum unless they hold layers, chains or molecules. In a limit that is rich in one of the host's elements, the monolayer sets the other's, and no further compound is considered. A method in which the monolayer is unstable against its elements has no such limits. Heights count from the bent sheet, and nearest atoms are in Å from the defect's middle, with z along the normal. Moments are Hirshfeld's. A small v is a vacancy.", "notes": ["In HSE06 and r²SCAN+rVV10 neutral Ba_Mo is metastable, since the same atoms are lower as another defect, which is described at the end. No barrier between them was calculated, and no other neutral value is of that form.", "Ba_Mo(0) has another spin within 0.05 eV in HSE06, so its spin is undecided.", "Ba_Mo(-1) has opposed moments in HSE06, which favours them, so it may be a broken-symmetry stand-in for the true spin state. Its largest moment is 0.4 μB there, and 0.3 in r²SCAN+rVV10.", "Ba_Mo(-2) has opposed moments in HSE06, which favours them, so it may be a broken-symmetry stand-in for the true spin state. Its largest moment is 0.4 μB there, and 0.0 in r²SCAN+rVV10, where a search found a state only 2 meV lower, probably with moments.", "At the charge +2 the atoms ended in HSE06 as another defect than when neutral, or didn't settle, so the levels and the stable charges leave it out."], "host_values": {"lattice_constants_Å": {"HSE06": [3.15], "r²SCAN+rVV10": [3.172], "rev-vdW-DF2": [3.17]}, "bonds_in_HSE06_Å": {"Mo–S": [2.39]}, "band_gap_eV": {"HSE06": 2.22, "screened hybrid": 2.75, "r²SCAN+rVV10": 1.77, "rev-vdW-DF2": 1.73, "r²SCAN+rVV10 with spin–orbit coupling": 1.73, "G₀W₀ from r²SCAN, on HSE06's structure": 2.49}, "valence_band_from_the_vacuum_eV": {"HSE06": -6.38, "screened hybrid": -6.66, "r²SCAN+rVV10": -6.16, "rev-vdW-DF2": -6.16, "r²SCAN+rVV10 with spin–orbit coupling": -6.12}, "static_screening_length_in_r²SCAN+rVV10_Å": 42.2, "formation_energy_eV_per_formula_unit": {"HSE06": -2.92, "r²SCAN+rVV10": -2.78, "rev-vdW-DF2": -2.68}}, "formation_energy_when_neutral_eV": {"caution": "Some of these results are doubtful; see the notes after them.", "from bcc Ba and bcc Mo": {"HSE06": 6.21, "r²SCAN+rVV10": 5.36, "rev-vdW-DF2": 5.34}, "on the two limits": "They are lower bounds, since a guest's own compounds with the host's elements may form first, which can raise them by several eV.", "Mo-rich, with Ba from bcc Ba": {"HSE06": 6.21, "r²SCAN+rVV10": 5.36, "rev-vdW-DF2": 5.34}, "S-rich, with Ba from bcc Ba": {"HSE06": 3.29, "r²SCAN+rVV10": 2.59, "rev-vdW-DF2": 2.66}, "notes_on_the_results": {"caution": ["At the charge 0 the same atoms were 1.9 eV lower as another defect, in HSE06, which isn't counted."]}}, "charge_with_the_Fermi_level_at_mid_gap": {"HSE06": "0", "screened hybrid": "0", "r²SCAN+rVV10": "0", "rev-vdW-DF2": "0"}, "charges_stable_within_the_gap": {"HSE06": [1, 0, -1], "screened hybrid": [1, 0, -1, -2]}, "charge_transition_levels": [{"transition": "(+1/0)", "caution": "Some of these results are doubtful; see the notes after them.", "from_the_vacuum_eV": {"HSE06": -6.07, "screened hybrid": -6.05, "r²SCAN+rVV10": -6.07, "rev-vdW-DF2": -6.04, "r²SCAN+rVV10 with spin–orbit coupling": -6.06}, "above_the_valence_band_eV": {"HSE06": 0.31, "screened hybrid": 0.61, "r²SCAN+rVV10": 0.09, "rev-vdW-DF2": 0.12, "r²SCAN+rVV10 with spin–orbit coupling": 0.07}, "below_the_conduction_band_eV": {"HSE06": 1.91, "screened hybrid": 2.15, "r²SCAN+rVV10": 1.67, "rev-vdW-DF2": 1.61, "r²SCAN+rVV10 with spin–orbit coupling": 1.66}, "notes_on_the_results": {"caution": ["At the charge +1 the same atoms were 2.1 eV lower as another defect, in HSE06, which isn't counted. At the charge 0 the same atoms were 1.9 eV lower as another defect, in HSE06, which isn't counted."]}}, {"transition": "(0/-1)", "caution": "Some of these results are doubtful; see the notes after them.", "from_the_vacuum_eV": {"HSE06": -5.13, "screened hybrid": -5.11, "r²SCAN+rVV10": -5.11, "rev-vdW-DF2": -5.15, "r²SCAN+rVV10 with spin–orbit coupling": -5.1}, "above_the_valence_band_eV": {"HSE06": 1.24, "screened hybrid": 1.55, "r²SCAN+rVV10": 1.05, "rev-vdW-DF2": 1.01, "r²SCAN+rVV10 with spin–orbit coupling": 1.02}, "below_the_conduction_band_eV": {"HSE06": 0.98, "screened hybrid": 1.21, "r²SCAN+rVV10": 0.71, "rev-vdW-DF2": 0.72, "r²SCAN+rVV10 with spin–orbit coupling": 0.71}, "notes_on_the_results": {"caution": ["At the charge 0 the same atoms were 1.9 eV lower as another defect, in HSE06, which isn't counted."]}}, {"transition": "(-1/-2)", "from_the_vacuum_eV": {"HSE06": -4.11, "screened hybrid": -4.1, "r²SCAN+rVV10": -4.16, "rev-vdW-DF2": -4.27, "r²SCAN+rVV10 with spin–orbit coupling": -4.16}, "above_the_valence_band_eV": {"HSE06": 2.27, "screened hybrid": 2.56, "r²SCAN+rVV10": 2.0, "rev-vdW-DF2": 1.89, "r²SCAN+rVV10 with spin–orbit coupling": 1.97}, "below_the_conduction_band_eV": {"HSE06": -0.05, "screened hybrid": 0.19, "r²SCAN+rVV10": -0.23, "rev-vdW-DF2": -0.16, "r²SCAN+rVV10 with spin–orbit coupling": -0.24}}], "agreement_of_the_methods": "HSE06, r²SCAN+rVV10 and rev-vdW-DF2 agree on the sign of the formation energy from the elements, and span 0.87 eV, or 14% of the largest. HSE06, screened hybrid, r²SCAN+rVV10 and rev-vdW-DF2 agree on its charge at mid-gap. From the vacuum, the 4 functionals' (+1/0) levels span 0.03 eV, or 1% of HSE06's gap. From the vacuum, the 4 functionals' (0/-1) levels span 0.04 eV, or 2% of HSE06's gap. From the vacuum, the 4 functionals' (-1/-2) levels span 0.17 eV, or 8% of HSE06's gap.", "states": [{"charge": 1, "method": "HSE06", "net_spin_μB": 1, "structure": "One S lies 0.36 Å outwards and 0.92 Å sideways from a site of S, with 2 Mo at 2.42 Å and 1 Ba at 2.72 Å. One Ba lies 1.45 Å along the normal from a site of Mo, with 9 S at 2.72 (×3), 3.23 (×2), 3.29, 3.63 (×2) and 3.78 Å and 6 Mo at 3.62 (×4) and 3.64 (×2) Å. Those two sites are 2.39 Å apart. The sheet bends by 0.3 Å across the cell.", "largest_moments_μB": ["Mo 0.34", "Mo 0.33", "Mo 0.09", "Mo 0.08", "S 0.06"], "Bader_charges_e": ["S -0.73", "Ba +1.33"], "one_electron_levels_in_the_gap_eV": {"HSE06": ["0.29: up, filled, 59% on Mo, 40% on S", "0.91: up, empty, 59% on Mo, 39% on S", "1.16: up, empty, 57% on Mo, 41% on S", "1.78: up, empty, 72% on Mo, 27% on S", "0.96: down, empty, 61% on Mo, 37% on S", "1.04: down, empty, 63% on Mo, 35% on S", "1.47: down, empty, 60% on Mo, 38% on S", "2.10: down, empty, 73% on Mo, 27% on S"], "r²SCAN+rVV10 with spin–orbit coupling": ["0.25: filled", "0.48: empty", "0.52: empty", "0.60: empty", "0.72: empty", "0.93: empty", "1.30: empty", "1.52: empty"]}, "charge_correction_eV": 0.81, "nearest_atoms": ["S -1.57 -0.91 -2.15", "Ba 0.77 0.44 -1.77", "S 0.80 2.25 0.90", "S 2.35 -0.44 0.91", "S -0.82 -0.47 0.96", "Mo -2.55 0.36 -0.33", "Mo -0.97 -2.39 -0.33", "S 3.12 -0.86 -2.16", "S 0.81 3.13 -2.16", "S -2.58 -3.40 -1.69", "S -4.24 -0.54 -1.69", "S 0.79 -3.19 -1.80", "S -2.38 2.28 -1.80", "Mo -0.76 3.39 -0.33", "Mo 2.55 -2.35 -0.32", "Mo 2.42 3.37 -0.37", "Mo 4.13 0.41 -0.37", "Mo -4.02 -2.32 -0.09"]}, {"charge": 0, "method": "HSE06", "net_spin_μB": 2, "structure": "One Ba lies 1.18 Å along the normal from a site of Mo, with 9 S at 2.72 (×3), 3.11 (×3) and 3.70 (×3) Å and 6 Mo at 3.53 Å. The sheet bends by 0.3 Å across the cell.", "largest_moments_μB": ["Mo 0.29", "Mo 0.29", "Mo 0.28", "Mo 0.28", "Mo 0.28", "Mo 0.27", "Mo 0.06"], "Bader_charges_e": ["Ba +1.29"], "one_electron_levels_in_the_gap_eV": {"HSE06": ["0.43 (×2): up, filled, 59% on Mo, 39% on S", "1.09: up, empty, 52% on Mo, 46% on S", "1.70: up, empty, 71% on Mo, 28% on S", "1.27 (×2): down, empty, 64% on Mo, 33% on S", "1.67: down, empty, 59% on Mo, 38% on S"], "r²SCAN+rVV10 with spin–orbit coupling": ["0.34: filled", "0.38: filled", "0.76 (×2): empty", "0.79: empty", "1.13: empty", "1.31: empty"]}, "nearest_atoms": ["Ba 0.00 0.00 -1.47", "S 1.62 -0.94 1.00", "S 0.00 1.88 1.00", "S -1.63 -0.94 1.01", "S 2.29 -1.32 -2.11", "S 0.00 2.65 -2.11", "S -2.29 -1.32 -2.11", "Mo 1.74 -2.84 -0.31", "Mo 3.33 -0.09 -0.31", "Mo -1.75 -2.84 -0.32", "Mo -1.59 2.94 -0.31", "Mo 1.59 2.93 -0.32", "Mo -3.34 -0.09 -0.31", "S 3.19 1.84 -1.79", "S -3.19 1.84 -1.79", "S 0.00 -3.68 -1.79"], "next_states_found": [{"higher_by_eV": {"HSE06": 0.01}, "net_spin_μB": 0, "structure": "One Ba lies 1.23 Å along the normal from a site of Mo, with 9 S at 2.72 (×3), 3.13 (×3), 3.60 and 3.74 (×2) Å and 6 Mo at 3.52 (×2) and 3.56 (×4) Å. The sheet bends by 0.3 Å across the cell. Its moments are opposed (a broken-symmetry state), so this isn't a true gap between multiplets."}, {"higher_by_eV": {"HSE06": 0.15}, "net_spin_μB": 0, "structure": "One S lies 0.35 Å outwards and 0.89 Å sideways from a site of S, with 2 Mo at 2.39 and 2.45 Å and 1 Ba at 2.71 Å. One S lies 0.35 Å outwards and 0.89 Å sideways from a site of S, with 2 Mo at 2.39 and 2.45 Å and 1 Ba at 2.71 Å. One Ba lies 1.28 Å along the normal and 0.11 Å sideways from a site of Mo, with 9 S at 2.71 (×2), 2.73, 3.12, 3.17 (×2), 3.47 and 3.81 (×2) Å and 6 Mo at 3.50 (×2), 3.58 (×2) and 3.60 (×2) Å. The sheet bends by 0.3 Å across the cell."}]}, {"charge": -1, "method": "HSE06", "net_spin_μB": 1, "structure": "One Ba lies 1.05 Å along the normal from a site of Mo, with 9 S at 2.73 (×3), 3.03 (×3), 3.68 (×2) and 3.76 Å and 6 Mo at 3.48 (×4) and 3.50 (×2) Å. The sheet bends by 0.3 Å across the cell.", "largest_moments_μB": ["Mo 0.37", "Mo 0.37", "Mo 0.37", "Mo 0.36", "Mo -0.34", "Mo -0.34", "Mo 0.07"], "Bader_charges_e": ["Ba +1.27"], "one_electron_levels_in_the_gap_eV": {"HSE06": ["0.48: up, filled, 58% on Mo, 40% on S", "0.64: up, filled, 57% on Mo, 41% on S", "1.54: up, empty, 59% on Mo, 38% on S", "1.95: up, empty, 69% on Mo, 30% on S", "0.55: down, filled, 57% on Mo, 40% on S", "1.46: down, empty, 65% on Mo, 33% on S", "1.75: down, empty, 59% on Mo, 38% on S"], "r²SCAN+rVV10 with spin–orbit coupling": ["0.46: filled", "0.53: filled", "0.58: filled", "0.97: empty", "1.06: empty", "1.22: empty", "1.54: empty"]}, "charge_correction_eV": 0.74, "nearest_atoms": ["Ba 0.00 0.00 -1.32", "S -1.65 -0.93 1.05", "S -0.02 1.89 1.05", "S 1.63 -0.94 1.07", "S 2.26 -1.31 -2.10", "S -0.04 2.62 -2.10", "S -2.28 -1.28 -2.10", "Mo -1.77 -2.82 -0.29", "Mo 1.56 2.94 -0.29", "Mo -3.35 -0.06 -0.31", "Mo -1.63 2.93 -0.31", "Mo 1.73 -2.84 -0.29", "Mo 3.32 -0.08 -0.29", "S 3.15 1.84 -1.76", "S -0.02 -3.65 -1.76"], "next_states_found": [{"higher_by_eV": {"HSE06": 0.05}, "net_spin_μB": 3, "structure": "One Ba lies 1.08 Å along the normal from a site of Mo, with 9 S at 2.74 (×3), 3.04 (×3) and 3.70 (×3) Å and 6 Mo at 3.49 Å. The sheet bends by 0.3 Å across the cell."}]}, {"charge": -2, "method": "HSE06", "net_spin_μB": 0, "structure": "One Ba lies 0.93 Å along the normal from a site of Mo, with 9 S at 2.73 (×3), 2.98 (×3), 3.70 (×2) and 3.78 Å and 6 Mo at 3.45 (×4) and 3.48 (×2) Å. The sheet bends by 0.3 Å across the cell.", "largest_moments_μB": ["Mo -0.41", "Mo 0.41", "Mo -0.28", "Mo 0.27", "Mo 0.17", "Mo -0.15", "S -0.06"], "Bader_charges_e": ["Ba +1.25"], "one_electron_levels_in_the_gap_eV": {"HSE06": ["0.04 (×3): up, filled, 53% on S, 43% on Mo", "0.70: up, filled, 58% on Mo, 39% on S", "0.86: up, filled, 62% on Mo, 35% on S", "1.70: up, empty, 57% on Mo, 40% on S", "0.04 (×3): down, filled, 53% on S, 43% on Mo", "0.70: down, filled, 58% on Mo, 39% on S", "0.86: down, filled, 62% on Mo, 36% on S", "1.70: down, empty, 57% on Mo, 40% on S"], "r²SCAN+rVV10 with spin–orbit coupling": ["0.02 (×4): filled", "0.05 (×2): filled", "0.76 (×4): filled", "1.17 (×2): empty"]}, "charge_correction_eV": 3.03, "nearest_atoms": ["Ba 0.00 0.00 -1.18", "S -1.66 -0.98 1.09", "S 1.66 -0.98 1.09", "S 0.00 1.91 1.10", "S 2.22 -1.32 -2.07", "S -2.22 -1.32 -2.07", "S 0.00 2.58 -2.09", "Mo -3.33 -0.13 -0.28", "Mo 3.32 -0.13 -0.28", "Mo -1.72 -2.88 -0.29", "Mo 1.72 -2.88 -0.29", "Mo -1.60 2.91 -0.29", "Mo 1.59 2.91 -0.29", "S 3.18 1.80 -1.75"], "next_states_found": [{"higher_by_eV": {"HSE06": 0.07}, "net_spin_μB": 2, "structure": "One Ba lies 0.95 Å along the normal and 0.07 Å sideways from a site of Mo, with 9 S at 2.74 (×3), 2.98 (×2), 2.99, 3.59 and 3.77 (×2) Å and 6 Mo at 3.41 (×2), 3.47 (×2) and 3.50 (×2) Å. The sheet bends by 0.3 Å across the cell."}]}], "the_same_neutral_atoms_as_another_defect": {"lower_by_eV": {"HSE06": 1.88, "r²SCAN+rVV10": 1.73}, "method": "HSE06", "net_spin_μB": 0, "structure": "One Ba lies 2.01 Å beyond the sheet's outer plane of atoms, in line with a site of Mo along the normal, with 3 S at 2.85 Å. A site of Mo is empty, and around it S–S is 3.09 (×3), 3.18 (×2), 3.26, 3.59 (×2) and 3.62 Å, against 3.09 and 3.15 Å in the perfect sheet."}, "run_times": ["r²SCAN+rVV10 single point in our DFT code (48 atoms): 16 s on 4 vCPUs (AMD EPYC).", "r²SCAN+rVV10 rough relaxations of the search, up to eight in turn, in our DFT code, 20 runs (48 atoms): 28 to 792 s each on 4 vCPUs (AMD EPYC).", "relaxations with a learned potential, and not DFT (48 atoms): 8 s on one shared H100.", "relaxations with the learned potential PET-MAD, and not DFT (48 atoms): 118 s on 16 vCPUs (AMD EPYC).", "r²SCAN+rVV10 single point in our DFT code, 7 runs (108 atoms): 21 to 50 s each on 16 vCPUs (AMD EPYC).", "r²SCAN+rVV10 relaxation in our DFT code, 13 runs (108 atoms): 34 to 98 s each on 16 vCPUs (AMD EPYC).", "HSE06 single point in our DFT code (108 atoms): 13 s on one H200.", "HSE06 relaxation in our DFT code, 4 runs (108 atoms): 11 to 21 s each on one H100.", "HSE06 relaxation in our DFT code, 14 runs (108 atoms): 11 to 30 s each on one H200.", "r²SCAN+rVV10 search for a lower electronic state in our DFT code, 7 runs (108 atoms): 128 to 2,327 s each on 16 vCPUs (AMD EPYC, Intel Xeon).", "HSE06 search for a lower electronic state in our DFT code, 5 runs (108 atoms): 37 to 103 s each on one H200.", "screened hybrid single point in our DFT code (108 atoms): 22 s on one H200.", "screened hybrid single point with a search for a lower electronic state in our DFT code, 5 runs (108 atoms): 35 to 94 s each on one H200.", "rev-vdW-DF2 single point in our DFT code (108 atoms): 21 s on 16 vCPUs (AMD EPYC).", "rev-vdW-DF2 relaxation with a search for a lower electronic state in our DFT code, 5 runs (108 atoms): 32 to 116 s each on 16 vCPUs (AMD EPYC).", "r²SCAN+rVV10 spin–orbit single point in our DFT code (108 atoms): 10 s on one H200.", "r²SCAN+rVV10 spin–orbit single point with a search for a lower electronic state in our DFT code, 5 runs (108 atoms): 15 to 31 s each on one H200.", "HSE06 search for a lower electronic state in our DFT code (108 atoms): 33 s on one H100."]}